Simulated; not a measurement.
{"formula": "Rb2PrTmS4", "space_group": "P2/m", "property": "refractive index and optical absorption", "method": {"name": "r²SCAN+rVV10 by independent particles, moved to HSE06's gap, without excitons, local fields, phonons or spin–orbit coupling", "program": "our DFT code", "known_error": "We have no test with 4f electrons held in the core, and in our tests on 54 other crystals with direct gaps over 1.2 eV, it missed the refractive index measured below the gap by 3% on average."}, "notes": ["The 4f electrons of Pr and Tm are held in the core, so every transition from or to them is missing, and the real crystal can absorb light below these onsets.", "The onsets share the error of HSE06's gap. In our tests on six semiconductors with 4f electrons in the core, HSE06's gap was narrower than the measured one, mostly an edge of absorption, by 0.35 eV on average and by up to 0.6.", "The remaining notes are on the crystal's structure and ground state.", "Pr and Tm are calculated as trivalent, with their 4f electrons held in the core, so those moments and levels are left out. Their PAW files are pslibrary's, regenerated with an added f projector that was set by agreement with VASP.", "Tm's empty 4f level may really lie below the conduction band, and narrow the gap.", "The gap in r²SCAN+rVV10 is usually too narrow, unless a real 4f level lies inside it."], "values": {"refractive_index_at_long_wavelengths": 2.16, "electronic_permittivity": 4.66, "refractive_index_at_589_nm": 2.26, "refractive_index_at_589_nm_by_polarisation": {"perpendicular to the ab plane": 2.18, "along b": 2.3, "along a": 2.31}, "birefringence_at_long_wavelengths": 0.101, "birefringence_at_589_nm": 0.129, "abbe_number": 14, "onset_of_direct_absorption_at_1_per_μm_eV": 3.54, "onset_above_band_gap_eV": 0.43, "onset_of_direct_absorption_at_10_per_μm_eV": 3.76, "direct_absorption_at_589_nm_per_μm": 0, "efficiency_of_an_ideal_solar_cell_0.5_μm_thick_by_direct_absorption_percent": 1.4}, "structure": {"cell": {"a": 7.119, "b": 4.104, "c": 7.981, "beta": 107.24}, "sites": [["Rb", "1a", 0, 0, 0], ["Rb", "1e", 0.5, 0.5, 0], ["Pr", "1f", 0, 0.5, 0.5], ["Tm", "1g", 0.5, 0, 0.5], ["S", "2m", 0.2462, 0, 0.6987], ["S", "2n", 0.2813, 0.5, 0.3067]], "relaxed_in": "r²SCAN+rVV10", "starting_structure": "a calculated one from the Alexandria database"}, "ground_state": {"method": "r²SCAN+rVV10", "program": "our DFT code", "energy_above_hull_meV_per_atom": 14, "magnetic_order_without_4f_moments": "none"}, "notes_on_the_results": {"notes": ["Every transition is moved up by 0.59 eV, which makes the least direct gap 3.10 eV, as in HSE06. That is also its band gap.", "The transition across r²SCAN+rVV10's least direct gap, at Γ, is weak: its Kane energy 2|p|²/m is 0.10 eV, as a mean over polarisations. That is summed over the 2 transitions within about 0.03 eV of the lowest. The first transition at that point whose mean Kane energy is 1 eV or more lies 0.63 eV higher.", "Direct absorption that is under 1 per μm, but can still matter in a thick piece, begins at the least direct gap of 3.10 eV.", "Some polarisation reaches 1 per μm at 3.48 eV, and at 3.62 eV all of them do, a spread of 0.14 eV. The first polarisation lies along b and the last at 5° from c, 90° apart.", "Up to 10 eV, the mean ε₂, smoothed by 0.1 eV, has peaks of 5.5 at 4.5 eV and 7.7 at 7.0 eV.", "Sunlight (AM1.5G) offers 1.3 mA/cm² above the band gap of 3.10 eV, of which a film 500 nm thick on a mirror, with no reflection at its front, absorbs 0.5. With only the radiative loss of a perfect absorber with that gap, a film's efficiency would be 1.4%."]}, "run_times": {"this_property": ["Our DFT code, HSE06 single point with band energies (8 atoms, 50 k-points, bands at 6 k-points): 2.4 min on 16 vCPUs (Intel Xeon).", "Our DFT code, r²SCAN+rVV10 single point with independent-particle optics (8 atoms, 80 k-points, 83 bands, k·p interpolation between the k-points): 34 s on 4 vCPUs (Intel Xeon).", "Our DFT code, r²SCAN+rVV10 single point with independent-particle optics (8 atoms, 80 k-points, 1 k-point for the optics, 28 empty bands): 16 s on 4 vCPUs (Intel Xeon).", "Together these used 42 vCPU-minutes."]}}